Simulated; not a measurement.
{"formula": "NaZn4As3", "space_group": "R-3m", "property": "phonon spectrum", "method": {"name": "harmonic phonons by finite displacements in r²SCAN", "program": "Our DFT code for the forces and phonopy 4.13 for the interpolation, with our own scripts for the force constants and sums", "known_error": "In our tests of r²SCAN, 11 of 136 crystals with a measured structure had an imaginary mode, and in 7 crystals whose lowest mode was at 20i to 73i cm⁻¹, VASP's lay within 9 cm⁻¹ of it."}, "notes": ["The force constants are from frozen waves at 4 distinct wavevectors, on a superlattice that is at least 8 Å across.", "The LO–TO splitting is from Born charges and ε∞ found by perturbation theory in our DFT code with r²SCAN.", "The optical frequencies at Γ are without the shift of the longitudinal modes.", "The zone's boundary is listed only where a wave doubles the cell.", "The dispersion's lines are in the reciprocal axes of the conventional cell, and run from Γ up to the wave that doubles the primitive cell. A point with * is interpolated, which is least sure for the lowest branches, and can make a real mode imaginary. At ζ = 0 the longitudinal modes have their shift for that direction. On a superlattice under 10 Å across, a low mode with * can be off by half or more, as one was in our test of HfVGe.", "A negative frequency is an imaginary one.", "Wavevectors q are in the reciprocal axes of the conventional cell."], "caution": "Some of these results are doubtful; see the notes after them.", "values": {"has_imaginary_modes": true, "most_imaginary_frequency_cm-1": -28, "most_imaginary_at": "q = (1/2, 0, 1/2)", "highest_frequency_cm-1": 255, "optical_frequencies_at_gamma_cm-1": [36, 36, 46, 50, 50, 71, 110, 110, 111, 111, 114, 127, 127, 137, 182, 213, 236, 236, 236, 236, 240], "highest_longitudinal_frequency_at_gamma_cm-1": 255, "frequencies_at_zone_boundary_cm-1": {"q = (1/2, 0, 1/2)": [-28, 32, 36, 48, 64, 70, 71, 90, 99, 127, 130, 132, 138, 141, 154, 162, 182, 183, 210, 218, 229, 234, 234, 236], "q = (0, 1/2, 1)": [-27, 24, 38, 56, 66, 67, 70, 99, 101, 126, 127, 133, 137, 139, 155, 170, 170, 185, 214, 214, 229, 234, 234, 236], "q = (0, 0, 3/2)": [23, 23, 32, 32, 42, 47, 47, 60, 67, 106, 110, 110, 112, 112, 127, 127, 155, 194, 231, 235, 235, 236, 236, 243]}, "dispersion_cm-1": {"(ζ, 0, 0)": {"ζ = 0": [0, 0, 0, 36, 39, 46, 50, 50, 71, 110, 110, 111, 114, 126, 127, 137, 157, 182, 213, 235, 236, 236, 240, 255], "ζ = 3/8*": [-13, 38, 41, 51, 62, 69, 69, 94, 95, 126, 128, 131, 134, 136, 144, 159, 166, 185, 209, 214, 234, 236, 236, 241], "ζ = 1/2*": [-27, 29, 37, 51, 64, 69, 70, 92, 100, 127, 129, 132, 138, 140, 154, 163, 179, 184, 211, 217, 229, 234, 234, 236], "ζ = 3/4*": [35, 37, 39, 43, 59, 62, 67, 87, 100, 113, 116, 121, 124, 129, 134, 143, 157, 186, 209, 220, 235, 236, 243, 249], "ζ = 9/8*": [24, 33, 35, 41, 50, 52, 55, 73, 83, 96, 96, 111, 121, 127, 130, 142, 156, 182, 215, 234, 235, 236, 241, 251], "ζ = 3/2": [-27, 24, 38, 56, 66, 67, 70, 99, 101, 126, 127, 133, 137, 139, 155, 170, 170, 185, 214, 214, 229, 234, 234, 236]}, "(ζ, ζ, 0)": {"ζ = 0": [0, 0, 0, 36, 39, 46, 50, 50, 71, 110, 110, 111, 114, 126, 127, 137, 157, 182, 213, 235, 236, 236, 240, 255], "ζ = 1/6*": [17, 34, 47, 60, 61, 74, 79, 88, 90, 112, 118, 126, 127, 135, 141, 144, 157, 183, 207, 216, 237, 237, 241, 246], "ζ = 1/4*": [-21, 31, 57, 58, 70, 86, 89, 99, 102, 126, 130, 132, 137, 140, 150, 161, 162, 178, 206, 207, 230, 232, 240, 242], "ζ = 1/3*": [-27, 46, 52, 55, 71, 94, 95, 111, 112, 126, 131, 135, 138, 143, 160, 161, 167, 167, 202, 204, 226, 226, 242, 245], "ζ = 1/2": [-27, 24, 38, 56, 66, 67, 70, 99, 101, 126, 127, 133, 137, 139, 155, 170, 170, 185, 214, 214, 229, 234, 234, 236]}, "(0, 0, ζ)": {"ζ = 0": [0, 0, 0, 36, 36, 50, 50, 66, 71, 110, 110, 111, 111, 114, 127, 127, 150, 192, 234, 235, 235, 236, 236, 240], "ζ = 3/8*": [7, 7, 13, 36, 36, 49, 49, 66, 70, 110, 110, 111, 111, 113, 127, 127, 151, 193, 234, 235, 235, 236, 236, 241], "ζ = 3/4*": [14, 14, 26, 35, 35, 49, 49, 66, 68, 110, 110, 110, 111, 111, 127, 127, 152, 193, 233, 235, 235, 236, 236, 242], "ζ = 9/8*": [20, 20, 34, 34, 37, 48, 48, 63, 67, 107, 110, 110, 112, 112, 127, 127, 154, 194, 232, 235, 235, 236, 236, 242], "ζ = 3/2": [23, 23, 32, 32, 42, 47, 47, 60, 67, 106, 110, 110, 112, 112, 127, 127, 155, 194, 231, 235, 235, 236, 236, 243]}}, "density_of_states": {"bin_width_cm-1": 20, "percent_of_modes": [1, 6, 9, 9, 9, 5, 17, 9, 5, 3, 7, 13, 5], "percent_imaginary": 2.2}, "mean_frequency_cm-1": null, "zero_point_energy_meV_per_atom": null, "vibrational_entropy_J_per_K_mol_atoms": null, "isochoric_heat_capacity_J_per_K_mol_atoms": null}, "structure": {"cell": {"a": 4.134, "c": 32.785}, "sites": [["Na", "3a", 0, 0, 0], ["Zn", "6c", 0, 0, 0.1992], ["Zn", "6c", 0, 0, 0.4084], ["As", "3b", 0, 0, 0.5], ["As", "6c", 0, 0, 0.2737]], "relaxed_in": "r²SCAN", "starting_structure": "a measured one from the Crystallography Open Database"}, "ground_state": {"method": "r²SCAN", "program": "our DFT code", "energy_above_hull_meV_per_atom": 0, "magnetic_order": "none"}, "notes_on_the_results": {"notes": ["There are imaginary modes at 2 of the 4 wavevectors that were calculated. The lowest calculated mode is 28i cm⁻¹ at q = (1/2, 0, 1/2). It has 78% of its kinetic energy on Zn and 22% on As. Zn moves furthest. So the crystal would distort at 0 K, unless zero-point motion prevents it. Heat can make such a structure stable, which harmonic phonons can't show.", "The sums over the modes don't count as values, since they need every mode to be real. With every imaginary mode, which is 2.2% of all, taken as a real one of the same size, the sums over the zone give a mean frequency of 133 cm⁻¹, a zero-point energy of 24.8 meV per atom, and at 298 K an entropy of 40.9 and a heat capacity of 23.9 J/(K·mol of atoms). The lowest gap in the spectrum runs from 194 to 202 cm⁻¹.", "The remaining notes are on the crystal's structure and ground state.", "In r²SCAN, a gap as narrow as this crystal's is often half the real one, or less."]}, "run_times": {"this_property": ["Our DFT code, r²SCAN single point (8 atoms, 400 k-points): 10 s on 4 vCPUs (AMD EPYC).", "Our DFT code, r²SCAN single point, 33 runs: from 14 s (8 atoms, 400 k-points) to 37 s (16 atoms, 200 k-points) on 16 vCPUs (AMD EPYC), summing to 14 min.", "Our DFT code, r²SCAN DFPT permittivity and Born charges with their ground state (8 atoms, 338 k-points, further k-points of its own for the field's response): 75 s on 16 vCPUs (AMD EPYC).", "phonopy, phonon spectrum and thermal properties from given force constants (8 atoms): 3 s on 4 vCPUs (AMD EPYC).", "phonopy, phonon density of states from given force constants (8 atoms): 2 s on 4 vCPUs (AMD EPYC).", "phonopy, phonon dispersion from given force constants (8 atoms): 2 s on 4 vCPUs (AMD EPYC).", "Together these used 4.0 vCPU-hours."]}}